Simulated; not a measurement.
{"formula": "YAu4Zn3", "space_group": "R-3m", "property": "plasma frequency and Fermi velocity", "method": {"name": "r²SCAN", "program": "The DFT code and BoltzTraP2 26.3.1", "known_error": "In our tests on 28 metals, its plasma frequencies missed the measured ones by 13% in the median and were mostly too high, most of all in the magnets Fe and FeSn, at 1.7 and 2.6 times the measured."}, "notes": ["BoltzTraP2 interpolated the bands from 438 irreducible k-points. The sums over the Fermi surface are at 300 K, without spin–orbit coupling. The plasma frequency is Drude's, unscreened. All electrons are taken to have one mean free path λ, which isn't calculated. Correlations that make electrons heavier are left out."], "values": {"plasma_frequency_eV": 6.32, "rms_fermi_velocity_1e5_m_per_s": 8.73, "resistivity_times_mean_free_path_1e-16_ohm_m2": 11.3, "lowest_plasma_frequency_eV": 4.86, "highest_plasma_frequency_eV": 6.94, "resistivity_times_mean_free_path_along_best_axis_1e-16_ohm_m2": 9.7, "resistivity_times_mean_free_path_along_worst_axis_1e-16_ohm_m2": 16.8}, "structure": {"cell": {"a": 4.4, "c": 25.758}, "sites": [["Y", "3a", 0, 0, 0], ["Au", "6c", 0, 0, 0.1313], ["Au", "6c", 0, 0, 0.3965], ["Zn", "3b", 0, 0, 0.5], ["Zn", "6c", 0, 0, 0.2436]], "relaxed_in": "r²SCAN", "starting_structure": "a calculated one from the Alexandria database"}, "ground_state": {"method": "r²SCAN", "program": "dft", "energy_above_hull_meV_per_atom": 45, "magnetic_order": "none"}, "notes_on_the_results": {"notes": ["The plasma frequency is 6.94 eV in the ab plane and 4.86 along c, with a root mean square of 6.32. On their own k-mesh, these sums have 0.36 states per eV and atom at the Fermi level.", "The resistivity times λ is 9.70 × 10⁻¹⁶ Ω m² in the ab plane and 16.8 along c, with a harmonic mean of 11.3."]}, "run_times": {"this_property": ["r²SCAN single point with band energies, 2 runs (8 atoms, 392 k-points): 16 s (bands at 66 k-points) and 22 s (bands at 144 k-points) on 4 vCPUs (AMD EPYC).", "r²SCAN single point with band energies, 3 runs (8 atoms, 392 k-points): from 14 s to 18 s (both of those: bands at 320 k-points) on 16 vCPUs (AMD EPYC), summing to 50 s.", "BoltzTraP2, band interpolation and Boltzmann transport, 3 runs (8 atoms, 6 bands): from 11 s (144 irreducible k-points) to 16 s (438 irreducible k-points) on 4 vCPUs (AMD EPYC), summing to 43 s.", "Together these used 19 vCPU-minutes."]}}